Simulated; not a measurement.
{"formula": "Y8Te3Se3S", "space_group": "R-3m", "property": "optical response and colour of a metal", "method": {"name": "r²SCAN+rVV10", "program": "dft", "known_error": "In our tests on 21 metals, its reflectance near 633 nm missed the measured one by 4 percentage points in the median, but by 19 to 28 in copper, TiN and AuAl₂, and in an earlier test by 38 in VN."}, "notes": ["The spectrum is that of independent particles, without local fields or spin–orbit coupling. The free electrons' damping isn't calculated, but taken as 0.1 eV. The transitions between bands are smeared by 0.1 eV, and their lifetimes, which would smooth peaks and dips, are left out.", "A reflectance is a flat surface's at normal incidence, and the colour is that of its mirror reflection in daylight. They and ε are means over polarisations. The film is free-standing and has that mean ε, and the sunlight is AM1.5G. The sphere is far smaller than the wavelength, and a value for a range is a mean over photon energy.", "The lowest plasmon is taken as the first energy at which ε₁ rises through zero with an ε₂ under 2, or under 5 if that zero is sharp. The strongest peak of energy loss can lie far higher. Over 8 eV ε₁ often grazes zero, so the plasmon can be many eV wide, and another zero could have counted. Its energy hasn't been tested against measurement."], "values": {"unscreened_plasma_energy_of_free_electrons_eV": 2.23, "least_unscreened_plasma_energy_over_polarisations_eV": 1.66, "polarisation_of_plasmon_and_onset": "across c", "lowest_plasmon_eV": 15.73, "interband_onset_eV": null, "reflectance_percent": {"450 nm": 38, "550 nm": 46, "633 nm": 52, "650 nm": 52}, "permittivity_at_633_nm": {"ε1": -3.3, "ε2": 12}, "interband_ε2": {"0.5 eV": 82, "0.75 eV": 38, "1 eV": 24, "1.25 eV": 19, "1.5 eV": 15, "2 eV": 11, "3 eV": 4.2, "5 eV": 5.1}, "plasmonic_quality_−ε1/ε2_at_633_nm": 0.28, "colour_CIELAB": {"L*": 74, "a*": 1, "b*": 10, "C*": 10}, "sunlight_absorbed_by_an_opaque_piece_percent": 46, "daylight_through_a_10_nm_film_percent": 43, "width_of_hyperbolic_range_eV": 0.0, "absorption_of_a_small_sphere_in_water_um2_per_um3": {"400 to 700 nm": 34, "700 to 1350 nm": 7.7}, "mean_interband_ε2_from_800_to_2500_nm": 31}, "structure": {"cell": {"a": 8.243, "c": 20.659}, "sites": [["Y", "6c", 0, 0, 0.2621], ["Y", "18h", 0.1606, 0.8394, 0.0714], ["Te", "9d", 0.5, 0, 0.5], ["Se", "9e", 0.5, 0, 0], ["S", "3a", 0, 0, 0]], "relaxed_in": "r²SCAN+rVV10", "starting_structure": "a calculated one from the Alexandria database"}, "ground_state": {"method": "r²SCAN+rVV10", "program": "dft", "energy_above_hull_meV_per_atom": 86, "magnetic_order": "none"}, "notes_on_the_results": {"notes": ["The free electrons' plasma energy is 2.23 eV (2.5 across c and 1.7 along c). The plasmon is given for light polarised across c, where the crystal conducts best. That polarisation's ε₁ first rises through zero at 0.20 eV, but with an ε₂ of 141 that is too damped to count as a plasmon. The lowest zero that is sharp, or has little loss, is the plasmon at 15.73 eV.", "Up to 8 eV, the mean ε₂ of the transitions between bands has a local peak of 7.1 at 6.0 eV. For light polarised across c, the ε₂ of the transitions between bands is already over 1 at 0.3 eV, the lowest energy that is looked at, so no onset is given. A clear window, in which it stays under 1 just above the plasmon, is looked for only where the plasmon lies under 5 eV.", "At 633 nm, depending on the polarisation, it reflects 49% across c and 56% along c, a contrast of 7 points.", "Between 0.5 and 5 eV, a small sphere of it in water absorbs with its most prominent peak at 2.87 eV, where its cross-section for each volume is 48 μm² per μm³ and ε is −0.61 + 4.4i for the polarisation that absorbs most. The sphere's plasmon needs ε₁ near −3.5 and a small ε₂.", "From 0.45 eV to 1.75 eV, ε₁ is negative for one polarisation and positive for another, and that is the widest of several such stretches. But to count as hyperbolic it has to be larger in size than ε₂ in both, and no such range is 0.05 eV wide. Within that stretch it comes nearest at 1.36 eV, where ε is −13 + 14i across c and 12 + 19i along c."]}, "run_times": {"this_property": ["r²SCAN+rVV10 single point with independent-particle optics (15 atoms, 196 k-points, 247 bands, k·p interpolation between the k-points): 87 s on 16 vCPUs (Intel Xeon)."]}}